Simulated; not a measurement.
{"formula": "Li5AlO4", "space_group": "Pbca", "property": "point defect", "of": {"defect": "interstitial O"}, "method": {"name": "HSE06 supercell at one k-point, with the atoms held where r²SCAN left them after a search in PBEsol, and corrected for its size", "program": "VASP 6.6.1, with our DFT code for the band gap and the permittivities, and pydefect 0.10.1 for the correction"}, "notes": ["Charges from +2 to −2 were calculated, in a supercell of 80 atoms whose images lie 8.9 Å apart. There, at one mean-value k-point, away from Γ, VASP relaxed 16 defect structures with PBEsol, and then, with r²SCAN, the best at each charge that the defect held. A relaxation stops, often at its first step in the second functional, once it is predicted to gain under 4 meV more in the first or 8 meV in the second, and that gain is counted. One that runs out of steps may have up to 50 meV left. The size correction (after Kumagai and Oba) uses a static permittivity of 6.5 to 7.0 by axis.", "Each charge's spin was chosen at a k-point that splits degenerate levels, and in PBEsol unless another came close there, so a higher one may be the true one. Only its likeliest places were calculated, so a lower one may have been missed. Only the nearest neighbours are listed, so longer bonds may be left out.", "The remaining notes are on the crystal's structure and ground state.", "The gap in r²SCAN is typically 20 to 30% too narrow, by our tests."], "caution": "Some of these results are doubtful; see the notes after them.", "values": {"host_band_gap_eV": 6.63, "stable_charges": [1, 0, -2], "further_charges_may_be_stable": true, "transition_levels": [{"charges": "+1/0", "above_valence_band_eV": 0.42, "below_conduction_band_eV": 6.21}, {"charges": "0/-2", "above_valence_band_eV": 3.97, "below_conduction_band_eV": 2.66}]}, "structure": {"cell": {"a": 8.909, "b": 9.066, "c": 9.032}, "sites": [["Li", "8c", 0.0992, 0.1445, 0.1269], ["Li", "8c", 0.1026, 0.6589, 0.8816], ["Li", "8c", 0.1315, 0.621, 0.1466], ["Li", "8c", 0.1384, 0.1018, 0.3856], ["Li", "8c", 0.1669, 0.6196, 0.6058], ["Al", "8c", 0.1162, 0.123, 0.8559], ["O", "8c", 0.0005, 0.2425, 0.9632], ["O", "8c", 0.0061, 0.5104, 0.7474], ["O", "8c", 0.2321, 0.243, 0.7519], ["O", "8c", 0.2387, 0.038, 0.9855]], "relaxed_in": "r²SCAN", "starting_structure": "a calculated one from the Materials Project"}, "ground_state": {"method": "r²SCAN", "program": "our DFT code", "energy_above_hull_meV_per_atom": 0, "magnetic_order": "none"}, "notes_on_the_results": {"notes": ["VASP then ran HSE06 on four of the defect's structures and on the perfect cell, with the atoms held. Those are the states that were stable in r²SCAN or might become so, and the hybrid hasn't tested any other charge. The valence-band top is the perfect cell's highest level, moved by r²SCAN's step from its k-point to the true top, and the gap of 6.6 eV is HSE06's by our DFT code.", "As the Fermi level rises through the gap, the defect's charge goes from +1 to 0, then −2. (+1/0) lies 0.42 eV above the valence-band top and 6.21 eV below the conduction-band bottom. (0/−2) lies 3.97 eV above the valence-band top and 2.66 eV below the conduction-band bottom. It takes more than one electron at once, but there the charge −1 lies 0.02 eV higher, so near that a negative U isn't shown.", "Counting from the valence-band top, the study from r²SCAN's energies, in the same gap, has (+1/0) at 0.82 eV; (0/−1) at 3.75 eV; (−1/−2) at 4.09 eV.", "At a charge of −2, it has 2 Al at 1.82 Å and 4 Li at 1.85 to 1.91 Å. At a charge of 0, it has 1 O at 1.51 Å. At a charge of +1, with one unpaired electron and 68% of the atoms' spin on two O, it has 1 O at 1.44 Å.", "At a charge of +1, HSE06 leaves a force of 2.2 eV/Å, net of any in the perfect cell, on an atom, so that state might gain up to some tenths of an eV by relaxing.", "In the study in r²SCAN, the last hole at a charge of +1 is bound hardly more deeply, if at all, than one that traps itself in the perfect crystal, which gains 0.85 eV with its self-interaction avoided. So it may belong or pass to the host, and that charge may not be stable. HSE06 often makes so wide a gap too narrow, by a few tenths of an eV or, in the widest, by over 2 eV, so levels may lie further from one edge or both than is given, and one just inside the true gap may be missed."], "on_the_method": {"known_error": "This sort of defect wasn't checked systematically, but donors' levels deeper than 0.1 eV were 0.3 eV from measured ones on average, and anion vacancies' 0.5 eV."}}, "run_times": {"this_property": ["Our DFT code, r²SCAN single point (80 atoms, 3×3×3 k-mesh): 9 s on 16 vCPUs (AMD EPYC).", "Our DFT code, HSE06 single point (80 atoms, 8 k-points): 1.8 min on 32 vCPUs (AMD EPYC).", "Our DFT code, r²SCAN single point with band energies (80 atoms, 36 k-points, bands at 4 k-points): 13 s on 16 vCPUs (AMD EPYC).", "Our DFT code, r²SCAN DFPT Γ-point phonons, permittivity and Born charges with their ground state (80 atoms, 3×3×3 k-mesh, further k-points of its own for the field's response): 3.8 min on 16 vCPUs (AMD EPYC).", "pydefect, finite-size charge corrections, 18 runs: 2 to 4 s each on 4 vCPUs, summing to 44 s.", "Its runs, timed or not, include those on the perfect crystal, and the semilocal search for the defect's structures."]}}